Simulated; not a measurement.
{"formula": "La2MgTiO6", "space_group": "P2_1/c", "property": "an insulator's quasiparticle gap, as photoemission measures it", "method": {"name": "G₀W₀, starting from the crystal as relaxed in r²SCAN", "program": "dft", "settings": {"start": "r²SCAN"}, "as_run": ["G₀W₀ from r²SCAN, by the DFT code, on the structure that r²SCAN relaxed in the DFT code, with the screening's full dependence on frequency and without spin–orbit coupling or phonons. G₀W₀'s gap includes the effect of the self-energy's off-diagonal terms."], "by_quantity": ["band gap, least direct gap: G₀W₀ from r²SCAN"], "in_general": "One step of many-body perturbation theory corrects a starting functional's band edges for screened exchange and correlation. Excitons, phonons and spin–orbit coupling, which usually lower absorption edges, are left out. Started from r²SCAN it averaged 0.1 eV above 24 simple solids' measured gaps, and started from HSE06 0.3, scattering by 0.2. Those tests extrapolated the basis, where this calculation takes the DFT code's correction for it, and their errors needn't hold where compact d or f levels form a band edge. None of these tests had the self-energy's off-diagonal terms. The DFT code calculates the quasiparticle levels. Our own scripts extrapolate them in k-points, apply the DFT code's correction for the incomplete basis and the effect of its off-diagonal terms, interpolate the corrections onto the crystal's denser bands, and for heavy atoms may estimate spin–orbit coupling from its effect in r²SCAN."}, "caution": "Some of these results are doubtful; see the notes after them.", "structure": {"cell": {"a": 5.558, "b": 5.588, "c": 9.624, "beta": 125.19}, "sites": [["La", "4e", 0.2562, 0.0323, 0.7495], ["Mg", "2a", 0, 0, 0], ["Ti", "2d", 0.5, 0, 0.5], ["O", "4e", 0.1795, 0.0172, 0.257], ["O", "4e", 0.2632, 0.7084, 0.0403], ["O", "4e", 0.3342, 0.221, 0.042]], "relaxed_in": "r²SCAN", "starting_structure": "a measured one from the Crystallography Open Database"}, "values": {"band_gap_by_G₀W₀_from_r²SCAN_in_eV": 5.22, "least_direct_gap_by_G₀W₀_from_r²SCAN_in_eV": 5.22, "excess_of_the_least_direct_gap_over_the_band_gap_by_G₀W₀_from_r²SCAN_in_eV": 0}, "notes_on_the_results": {"notes": ["G₀W₀ from r²SCAN, by the DFT code, on the structure that r²SCAN relaxed in the DFT code, with the screening's full dependence on frequency and without spin–orbit coupling or phonons. G₀W₀'s gap includes the effect of the self-energy's off-diagonal terms.", "Band gap by G₀W₀: 5.22 eV, direct, at Γ. Other k-points, in another valley or along a flat band, lie so near an edge in energy that whether the gap is direct is too close to tell. Taken at face value, the valence band is 0.04 eV lower at a point near k = (0.25, 0, −0.25) than at Γ. Here k is in the reciprocal axes of the conventional cell.", "In r²SCAN, G₀W₀'s two edge states lie 3.68 eV apart. With bare exact exchange in place of r²SCAN's exchange and correlation they would lie 16.3 eV apart, so screening and the bands' mixing together take back 11.1 eV. The quasiparticles' weights Z are 0.76 at the top and 0.76 at the bottom.", "Convergence: 32 k-points, with the screening and the empty bands cut off at 100 eV, give an unconverged 5.40 eV between the two states that form the edges once the basis is corrected, but before the bands mix. Extrapolating the mesh, from 8 and 32 points, changes that by 0.00 eV. The DFT code's own correction for the incomplete basis, taken from two further runs on that finer mesh, one without it and one with it and with the program's own choice of bands and screening cutoff, changes it by −0.09 eV. The self-energy's off-diagonal terms, which let the bands mix, are from one more run on that mesh, with more bands, and change the gap by −0.09 eV. The numerical error is about ±0.26 eV, mostly from the basis. That error's share from the basis isn't measured for this crystal, but is taken as 40% of the correction, and at least 0.25 eV. That of the mixing is taken as 1% of the gap.", "r²SCAN can mix the empty f levels of La with the d levels, which the off-diagonal terms can undo. The weights Z, the gaps between the same states and any remark on the bands' order are for the states before they mix. The compact d and f levels of La and Ti converge very slowly with the basis in GW, so where they form a band edge, the gap rests on the DFT code's correction for that basis, and may be off by a few tenths of an eV. But its accuracy isn't established for Ti, where the error may be larger. Spin–orbit coupling changes r²SCAN's gap by under 0.02 eV.", "The self-energy's off-diagonal terms, which G₀W₀ usually leaves out, are included here."], "on_the_method": {"caveats": ["r²SCAN can mix the empty f levels of La with the d levels, which the off-diagonal terms can undo. The weights Z, the gaps between the same states and any remark on the bands' order are for the states before they mix. The compact d and f levels of La and Ti converge very slowly with the basis in GW, so where they form a band edge, the gap rests on the DFT code's correction for that basis, and may be off by a few tenths of an eV. But its accuracy isn't established for Ti, where the error may be larger.", "The self-energy's off-diagonal terms, which G₀W₀ usually leaves out, are included here.", "The numerical error is about ±0.26 eV, mostly from the basis. That error's share from the basis isn't measured for this crystal, but is taken as 40% of the correction, and at least 0.25 eV. That of the mixing is taken as 1% of the gap."], "uncertainty_of_the_calculation": {"band gap": "0.26 eV"}}}, "run_times": {"this_calculation": ["G₀W₀@r²SCAN quasiparticle energies with their ground state (20 atoms, 8 k-points, 635 bands, 100 eV screening cutoff): 6.2 min on 4 vCPUs (Intel Xeon).", "G₀W₀@r²SCAN quasiparticle energies with their ground state (20 atoms, 32 k-points, 635 bands, 100 eV screening cutoff): 12 min on 16 vCPUs (AMD EPYC).", "G₀W₀@r²SCAN quasiparticle energies without the basis correction, with their ground state (20 atoms, 32 k-points, 635 bands, 100 eV screening cutoff): 8.9 min on 4 vCPUs (Intel Xeon).", "G₀W₀@r²SCAN quasiparticle energies with the basis correction, with their ground state (20 atoms, 32 k-points, 472 bands, 100 eV screening cutoff): 2.9 min on 4 vCPUs (Intel Xeon).", "G₀W₀@r²SCAN quasiparticle energies with the basis correction and off-diagonal terms, with their ground state (20 atoms, 32 k-points, 597 bands, 100 eV screening cutoff): 28 min on 4 vCPUs (Intel Xeon).", "r²SCAN single point with band energies (20 atoms, 36 k-points, bands at 8 k-points): 36 s on 4 vCPUs (Intel Xeon).", "r²SCAN+SOC single point with band energies (20 atoms, 36 k-points, with a search for the band edges over many further k-points): 3.1 min on 16 vCPUs (AMD EPYC).", "Together these used 7.2 vCPU-hours."]}}